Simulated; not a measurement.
{"formula": "Ca2HfZrO6", "space_group": "P2_1/c", "property": "point defect", "of": {"defect": "Li on Ca's site"}, "method": {"name": "r²SCAN supercell at one k-point, searched from several starting structures in PBEsol, corrected for its size, and set against HSE06's band edges", "program": "VASP 6.6.1, with our DFT code for the band edges and the permittivity, and pydefect 0.10.1 for the correction", "known_error": "Twenty-four acceptors' levels were 0.26 eV from measured ones on average, and mostly too deep, and localised holes were up to 0.8 eV too deep; formation energies were 0.5 eV off for Schottky and Frenkel pairs, nearly all in halides, and a like calculation of neutral oxygen vacancies was 0.8 eV off."}, "notes": ["Charges from +3 to −1 were calculated, in a supercell of 80 atoms whose images lie 11.1 Å apart. There, at one mean-value k-point, away from Γ, VASP relaxed 16 defect structures with PBEsol, and then, with r²SCAN, the best at each charge that the defect held. A relaxation stops, often at its first step in the second functional, once it is predicted to gain under 4 meV more in the first or 8 meV in the second, and that gain is counted. One that runs out of steps may have up to 50 meV left. The size correction (after Kumagai and Oba) uses a static permittivity of 27 to 45 by axis.", "The remaining notes are on the crystal's structure and ground state.", "The gap in r²SCAN is typically 20 to 30% too narrow, by our tests."], "caution": "Some of these results are doubtful; see the notes after them.", "structure": {"cell": {"a": 5.567, "b": 5.753, "c": 9.737, "beta": 124.85}, "sites": [["Ca", "4e", 0.2367, 0.051, 0.7501], ["Hf", "2a", 0, 0, 0], ["Zr", "2d", 0.5, 0, 0.5], ["O", "4e", 0.1407, 0.2016, 0.4436], ["O", "4e", 0.2449, 0.6998, 0.444], ["O", "4e", 0.3549, 0.0401, 0.2489]], "relaxed_in": "r²SCAN", "starting_structure": "a calculated one from the Alexandria database"}, "values": {"host_band_gap_eV": 5.86, "stable_charges": null, "transition_levels": [{"charges": "+2/+1", "above_valence_band_eV": null, "below_conduction_band_eV": null}, {"charges": "+1/0", "above_valence_band_eV": null, "below_conduction_band_eV": null}, {"charges": "0/-1", "above_valence_band_eV": 0.97, "below_conduction_band_eV": 4.88, "kind": "hole localised at the defect"}], "formation_energy_with_fermi_level_at_valence_band_top_eV": {"+2": 0.79, "+1": null, "0": 1.96, "-1": 2.93}, "formation_energy_with_fermi_level_in_mid_gap_eV": 0.0, "growth_for_these_energies": {"favours_the_defect": "most", "chemical_potentials_from_elements_at_0_K_eV": {"Li": -2.7, "Ca": -5.63}, "in_equilibrium_with": ["O₂ gas at 1000 K and 1 bar", "solid CaZrO₃ from the Materials Project", "solid Ca₂Zr₇O₁₆ (structure by analogy)", "solid Li₂ZrO₃ from the Materials Project"]}, "unpaired_electrons": {"+2": 1, "+1": 0, "0": 1, "-1": 0}, "capture_of_a_carrier": {"charge_before": 0, "captures": "electron", "zero_phonon_line_eV": 4.89, "relaxation_energy_eV": 1.27, "mean_phonon_energy_meV": 50, "huang_rhys_factor": 25.3, "classical_barrier_to_nonradiative_capture_eV": 2.57, "emission_peak_if_radiative_eV": 3.61, "emission_width_at_300_K_eV": 0.69}}, "ground_state": {"method": "r²SCAN", "program": "our DFT code", "energy_above_hull_meV_per_atom": 0, "magnetic_order": "none"}, "notes_on_the_results": {"notes": ["Aligned by the mean electrostatic potential, HSE06's valence-band top lies 0.73 eV below r²SCAN's, and its conduction-band bottom 0.33 eV above r²SCAN's, whose gap is 4.79 eV with the supercell's settings. These values leave out spin–orbit coupling, which narrows the ground state's gap by 0.03 eV. Unless it is said below, a deep level stays put while those edges move, so its depth changes by that edge's shift.", "The charges' crossing (+2/−1) lies 0.71 eV above the valence-band top. At the level (0/−1) the hole is localised on a single O (one with 1 Ca, 1 Hf and 1 Zr neighbours). Its energy is taken from the orbital that it empties, in the distorted cell with that orbital filled, since r²SCAN would spread it out, and moves with the valence-band top from r²SCAN to HSE06.", "At a charge of −1, it has 3 O at 2.02 to 2.08 Å, where Ca had 6 O at 2.33 to 2.65 Å (of which 3 O are now 3.43 to 3.53 Å away), and lies 0.9 Å off the site. At a charge of +2, with one unpaired electron and 74% of the atoms' spin on two O, it has 3 O at 1.93 to 2.04 Å, where Ca had 6 O at 2.33 to 2.65 Å (of which 3 O are now 2.96 to 3.24 Å away), and lies 0.7 Å off the site, and one O atom has moved 1.6 Å off its site, and two O have formed a bond of 1.45 Å. At a charge of 0 the defect has the localised hole. 77% of its orbital is on one O. The O's bond to Hf, of 2.03 Å, lengthens by 0.15 Å, its bond to Zr, of 2.05 Å, lengthens by 0.18 Å, and its bond to Ca, of 2.32 Å, lengthens by 0.07 Å.", "At a charge of 0 the defect can capture an electron from the conduction-band bottom, which frees 4.89 eV. The atoms then move, by 3.0 amu^½ Å in mass-weighted distance, and give 1.27 eV to phonons, so the emission peaks at 3.61 eV. Of that relaxation, 0.37 eV is the correction for the cell's size, mostly for the ions' polarisation beyond it. The motion and its forces are only those within the cell. By the forces that set off that motion, the phonons' mean energy is 50 meV, and so the Huang–Rhys factor is 25. That makes the band 0.60 eV wide at half its height in the cold, and 0.69 eV at 300 K. The two states' parabolas cross 2.6 eV up, which is the classical barrier to capture without light. Any error in HSE06's gap passes into these energies. Stiff modes rule the phonons' mean energy, so the Huang–Rhys factor is a lower bound. The electron is taken from its band's edge, though by this method it first traps itself in this crystal, by 0.20 eV, which would lower the zero-phonon line by as much. In our tests in GaN, this method's emission peaks were 0.15 to 0.9 eV too low.", "The closed shell at a charge of +1 came out unstable beside a stable open one, from whose structure it wasn't started. So a lower form or spin of it may have been missed, and its energy and levels aren't settled. By this method a hole also traps itself in the perfect crystal, by 0.66 eV, so no more than the rest of its depth binds it to the defect.", "These numbers aren't settled, and are only for information. The charges that came out stable are +2, 0 and −1. With the Fermi level at the valence-band top, the formation energy came out at 1.66 eV at a charge of +1. Counted from the valence-band top, the runs put the level (+2/0) at 0.58 eV.", "O₂ is taken as no richer than at 1000 K and 1 bar, and all else is at 0 K. With the Fermi level less than 2.93 eV below the conduction-band bottom its energy is below zero, so it would form until it had pushed the Fermi level back.", "Its structure at a charge of +1 isn't described here, and may differ by bonds that are broken or made. Only the nearest neighbours are listed, so longer bonds may be left out. HSE06 often makes so wide a gap too narrow, by a few tenths of an eV or, in the widest, by over 2 eV, so levels may lie further from one edge or both than is given, and one just inside the true gap may be missed. The edges' error also passes into the formation energies of charged states, and of those with a shallow or localised carrier."]}, "run_times": {"this_property": ["Our DFT code, r²SCAN single point (20 atoms, 36 k-points): 16 s on 4 vCPUs (Intel Xeon).", "Our DFT code, HSE06 single point with band energies (20 atoms, 24 k-points, bands at 3 k-points): 71 s on 16 vCPUs (AMD EPYC).", "Our DFT code, r²SCAN single point with band energies (20 atoms, 72 k-points, bands at 4 k-points): 28 s on 4 vCPUs (Intel Xeon).", "Our DFT code, r²SCAN DFPT Γ-point phonons, permittivity and Born charges with their ground state (20 atoms, 36 k-points, further k-points of its own for the field's response): 61 s on 16 vCPUs (AMD EPYC).", "pydefect, finite-size charge corrections, 27 runs: 1 to 3 s each on 4 vCPUs (AMD EPYC), summing to 56 s.", "Its runs, timed or not, include those on the perfect crystal, and any on an element, but not those behind its hull of competing phases."]}}